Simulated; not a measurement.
{"formula": "LaSi", "space_group": "Pnma", "property": "relaxed structure and ground state", "method": {"name": "PBE", "program": "VASP 6.6.1", "in_general": "The crystal is relaxed with density functional theory in VASP, a plane-wave PAW code, using PBE, a GGA functional, with spin. DFT starts from a learned potential's guess (PET-MAD or PET-OMat) where that lies near the starting structure, and from the starting structure too where the guess goes far. A few collinear magnetic orders are tried wherever a moment survives, and the relaxation keeps the starting symmetry unless such an order lowers it. All this is at 0 K, for perfectly ordered crystals, without zero-point energy, spin–orbit coupling, a Hubbard U or long-range dispersion forces. VASP gives the energies, forces and stresses, and our own optimiser moves the atoms and the cell, with the stress corrected for the finite cutoff."}, "values": {"volume_Å3_per_atom": 25.67, "density_g_per_cm3": 5.4, "formation_energy_eV_per_atom": -0.738, "band_gap_eV": 0.0, "magnetic_order": "none"}, "structure": {"cell": {"a": 8.466, "b": 4.01, "c": 6.048}, "sites": [["La", "4c", 0.1802, 0.25, 0.1139], ["Si", "4c", 0.0331, 0.25, 0.6172]], "relaxed_in": "PBE", "starting_structure": "a measured one from the Crystallography Open Database", "before_relaxation": {"space_group": "Pnma", "cell": {"a": 8.38, "b": 3.99, "c": 6.02}, "sites": [["La", "4c", 0.1801, 0.25, 0.1136], ["Si", "4c", 0.0303, 0.25, 0.6087]]}}, "measured": ["Measured at an unlisted temperature: a = 8.380 Å, b = 3.990 Å and c = 6.020 Å (Raman and Steinfink, Acta Crystallographica 22, 688, 1967; COD 2310388). The relaxed volume is 2.0% larger. In the measured cell, the relaxed fractional coordinates put every atom within 0.06 Å of its measured place."], "notes_on_the_results": {"notes": ["Relaxed LaSi: space group Pnma, 8 atoms in the primitive cell, 25.67 Å³ per atom, 5.40 g/cm³", "Neighbours: La has 7 Si at 3.15 to 3.30 Å and 8 La (4 at 3.82, 2 at 3.90 and 2 at 4.01 Å). Si has 2 Si at 2.52 Å (106° apart) and 7 La at 3.15 to 3.30 Å.", "Formation energy: −0.738 eV per atom, from double hcp La (space group P6_3/mmc) and Si (space group Fd-3m).", "Magnetism: no moments. No lower state came from starting with parallel spins.", "Band gap (PBE): none, so it is a metal. The density of states at the Fermi level, averaged over about 0.1 eV, is 0.92 per eV per atom."]}, "run_times": {"this_calculation": ["VASP, PBE single point, 4 runs (8 atoms): from 24 s (120 k-points, light settings) to 97 s (45 k-points, spin-polarised, light settings) on 16 vCPUs (AMD EPYC), summing to 4.0 min.", "The learned potential PET-OMat, finite-difference Hessian to precondition DFT's relaxation, 2 runs (8 atoms): 9 to 12 s each on 4 vCPUs (AMD EPYC).", "VASP, PBE relaxation, 2 runs (8 atoms): 78 s (96 k-points, 3 steps) and 86 s (240 k-points, 2 steps) on 16 vCPUs (AMD EPYC).", "VASP, PBE single point with band energies (8 atoms, 240 k-points, bands at 138 k-points): 2.1 min on 16 vCPUs (AMD EPYC).", "Together these used 2.4 vCPU-hours."]}}